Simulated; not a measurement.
{"formula": "Mg3TcH7", "space_group": "P6_3/mmc", "property": "electric field gradients and quadrupole couplings", "method": {"name": "r²SCAN", "program": "dft", "known_error": "In our tests on 74 crystals, 83 quadrupole couplings of various elements lay typically 10% from the measured ones, and within 25% four times in five, though small ones can be far off."}, "notes": ["The gradients are for atoms at rest. Vzz is the tensor's principal value of largest size. A coupling is the size of eQVzz/h, for the isotope's tabulated quadrupole moment Q (Stone, IAEA, INDC(NDS)-0833, 2021). A site's number counts its element's sites in the structure's order.", "Our tests had no ²H.", "The remaining notes are on the crystal's structure and ground state.", "The gap in r²SCAN is typically 20 to 30% too narrow, by our tests."], "structure": {"cell": {"a": 4.806, "c": 10.461}, "sites": [["Mg", "2b", 0, 0, 0.25], ["Mg", "4f", "1/3", "2/3", 0.0679], ["Tc", "2a", 0, 0, 0], ["H", "2c", "1/3", "2/3", 0.25], ["H", "12k", 0.1685, 0.337, 0.5984]], "relaxed_in": "r²SCAN", "starting_structure": "a calculated one from the Materials Project"}, "values": {"sites": {"Mg1": {"Vzz_1e21_V_per_m2": -4.56, "asymmetry": 0.0, "Vzz_axis": "along c", "isotope": "25Mg", "quadrupole_coupling_size_MHz": 21.9, "highest_NQR_line_MHz": 6.58}, "Mg2": {"Vzz_1e21_V_per_m2": -0.062, "asymmetry": 0.0, "Vzz_axis": "along c (towards a neighbouring H)", "isotope": "25Mg", "quadrupole_coupling_size_MHz": 0.297, "highest_NQR_line_MHz": 0.089}, "Tc": {"Vzz_1e21_V_per_m2": 3.27, "asymmetry": 0.0, "isotope": "99Tc", "quadrupole_coupling_size_MHz": 10.2, "highest_NQR_line_MHz": 1.7}, "H1": {"Vzz_1e21_V_per_m2": 0.77, "asymmetry": 0.0, "isotope": "2H", "quadrupole_coupling_size_MHz": 0.053, "highest_NQR_line_MHz": 0.04}, "H2": {"Vzz_1e21_V_per_m2": 0.82, "asymmetry": 0.38, "isotope": "2H", "quadrupole_coupling_size_MHz": 0.057, "highest_NQR_line_MHz": 0.048}}}, "ground_state": {"method": "r²SCAN", "program": "dft", "energy_above_hull_meV_per_atom": 0, "magnetic_order": "none"}, "run_times": {"this_property": ["r²SCAN single point with electric field gradients (22 atoms, 256 k-points): 15 s on 4 vCPUs (Intel Xeon)."]}}